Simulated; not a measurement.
{"formula": "Ce2CoSi3", "space_group": "P6/mmm", "property": "electric field gradients and quadrupole couplings", "method": {"name": "r²SCAN", "program": "dft", "known_error": "In our tests on 74 crystals, none a known magnet or with a U, 83 quadrupole couplings lay typically 10% from the measured ones, but small ones can be far off, and in four salts with nearly degenerate d orbitals Fe's Mössbauer splittings were mostly 1.6 to 3 times too large."}, "notes": ["The gradients are for atoms at rest. Vzz is the tensor's principal value of largest size. A coupling is the size of eQVzz/h, for the isotope's tabulated quadrupole moment Q (Stone, IAEA, INDC(NDS)-0833, 2021). A site's number counts its element's sites in the structure's order.", "Spin–orbit coupling is left out, which can move the gradients at and beside Ce. In our tests it moved some heavy elements' by next to nothing, and Bi's in Bi₂Se₃ by over half.", "The gradients are those of the magnetic state, whose order, uneven filling of the orbitals or slight distortion can give a site a gradient or an asymmetry that the structure's symmetry forbids. Where it makes a site's atoms differ, the largest is given. An NQR line leaves out the hyperfine field of that order, which would split it.", "The remaining notes are on the crystal's structure and ground state.", "r²SCAN leaves the 4f electron of trivalent Ce at the Fermi level, which can make an insulator a metal. A partly filled 4f shell has several states in r²SCAN, and a calculation can end in one that is up to 0.1 eV per atom above the lowest.", "r²SCAN can give a metal moments that are too large, or that the real one lacks, and can choose the wrong order."], "caution": "Some of these results are doubtful; see the notes after them.", "values": {"sites": {"Ce1": {"Vzz_1e21_V_per_m2": null}, "Ce2": {"Vzz_1e21_V_per_m2": null}, "Co": {"Vzz_1e21_V_per_m2": 4.87, "asymmetry": 0.0, "Vzz_axis": "along c", "isotope": "59Co", "quadrupole_coupling_size_MHz": 49.5, "highest_NQR_line_MHz": 10.6}, "Si": {"Vzz_1e21_V_per_m2": 2.38, "asymmetry": 0.34}}}, "structure": {"cell": {"a": 8.032, "c": 4.201}, "sites": [["Ce", "1a", 0, 0, 0], ["Ce", "3f", 0.5, 0, 0], ["Co", "2d", "1/3", "2/3", 0.5], ["Si", "6m", 0.1709, 0.3418, 0.5]], "relaxed_in": "r²SCAN", "starting_structure": "a measured one from the Crystallography Open Database"}, "ground_state": {"method": "r²SCAN", "program": "dft", "energy_above_hull_meV_per_atom": 0, "magnetic_order": "ferrimagnetic", "kind_of_order_is_decided_in_this_method": false}, "notes_on_the_results": {"notes": ["In 10²¹ V/m², Vzz comes out as −2.08 (asymmetry 0.00) at Ce1 and +1.1 (asymmetry 0.60) at Ce2. That isn't given as a value, since the f shell may be partly filled, and this calculation can't be relied on for which of its orbitals are filled.", "By Löwdin's projections, Co's d orbitals hold 7.97 electrons, and dxy + dx²−y² − (dxz + dyz)/2 − dz² is −0.09, with z along the axis of Vzz. These counts move charge from anions to cations, so they compare only between sites with like neighbours, and to about 0.03 electron. A positive imbalance makes Vzz more positive, but uneven p orbitals, which aren't counted, often outweigh it.", "At Si, a coarser mesh of k-points may change the gradient by up to a quarter, or by 0.04 × 10²¹ V/m² where it is small.", "The remaining notes are on the crystal's structure and ground state.", "Learned potentials relaxed some other structures of this formula and put them higher, and DFT didn't calculate them, so one may still be lower.", "The magnetic order is undecided, since the lowest states are too close to rank with confidence."]}, "run_times": {"this_property": ["r²SCAN single point with electric field gradients, 2 runs (12 atoms, spin-polarised): 53 s (432 k-points) and 99 s (960 k-points) on 16 vCPUs (AMD EPYC).", "r²SCAN single point (12 atoms, 432 k-points, spin-polarised): 53 s on 16 vCPUs (Intel Xeon).", "Together these used 55 vCPU-minutes."]}}